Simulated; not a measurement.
{"formula": "NbVC", "space_group": "P3m1", "property": "relaxed structure and formation energy", "method": {"name": "r²SCAN", "program": "dft", "known_error": "On alloys and other crystals with few anions or none in our tests, it missed measured formation enthalpies by 0.05 eV per atom and volumes by 1.5% on average. Its competing phases and elements may have used any of our builds. Put on one zero, their energies agreed within 0.13 meV per atom in nine of ten, but about one magnetic run in fifty ended in another state."}, "notes": ["A learned potential took the relaxation's first steps, and DFT finished it. No distortion of lower symmetry was looked for, except any that an order of spins or orbitals brings, so the crystal may be unstable against one.", "The hull is built from a list of measured and predicted phases of these elements, in the same method. Most of those were relaxed by a learned potential and then loosely by DFT, which in a few left the potential's cell as it was.", "In our tests the cohesive energies of 22 transition metals missed by 0.4 eV per atom on average, and a compound carries its elements' errors in proportion.", "The states at the Fermi level are averaged over about 0.1 eV.", "The formation energy is relative to bcc Nb, bcc V and graphite.", "Our list of phases has no other structure of this formula, so none was compared."], "values": {"formation_energy_eV_per_atom": -0.507, "energy_above_hull_meV_per_atom": 74, "cohesive_energy_eV_per_atom": 6.75, "band_gap_eV": 0.0, "states_at_fermi_level_per_eV_per_atom": 0.32, "unenhanced_sommerfeld_coefficient_mJ_per_K2_per_mol_of_atoms": 0.76, "density_g_per_cm3": 6.9, "volume_Å3_per_atom": 12.5, "magnetic_order": "none", "dimensions_of_bonding": 3, "is_polar": true, "nearest_neighbours_Å": {"V–C": 2.04, "Nb–C": 2.19}, "neighbours": {"Nb": "3 C at 2.19 Å, 6 V (3 at 2.94 and 3 at 2.96 Å) and 6 Nb at 3.02 Å", "V": "3 C at 2.04 Å, 6 Nb (3 at 2.94 and 3 at 2.96 Å) and 6 V at 3.02 Å", "C": "3 V at 2.04 Å and 3 Nb at 2.19 Å [CV₃Nb₃ octahedron, angles 87 to 95°]"}, "lowest_mixture_of_other_formulas": [{"formula": "Nb2C", "space_group": "Pnma", "share_of_atoms": 0.5, "formation_energy_eV_per_atom": -0.591, "structure_is_from": "the Materials Project"}, {"formula": "V2C", "space_group": "Pnma", "share_of_atoms": 0.5, "formation_energy_eV_per_atom": -0.572, "structure_is_by_analogy": true}], "energy_above_that_mixture_meV_per_atom": 74}, "structure": {"cell": {"a": 3.017, "c": 4.756}, "sites": [["Nb", "1a", 0, 0, 0], ["V", "1b", "1/3", "2/3", 0.498], ["C", "1c", "2/3", "1/3", 0.7222]], "relaxed_in": "r²SCAN", "before_relaxation": {"source": "a calculated one from the Alexandria database", "space_group": "P3m1", "cell": {"a": 3.038, "c": 4.769}, "sites": [["Nb", "1a", 0, 0, 0], ["V", "1b", "1/3", "2/3", 0.4991], ["C", "1c", "2/3", "1/3", 0.7229]]}}, "notes_on_the_results": {"notes": ["Through its 3 C, Nb shares edges with 3 V, and corners with 6 Nb (Nb–C–Nb 87°) and 3 V. Through its 3 C, V shares edges with 3 Nb, and corners with 3 Nb and 6 V (V–C–V 95°).", "The V₂C in the mixture lies 9 meV per atom below a measured form, which is in space group Pbcn (COD 1533881).", "No lower state came from starting with parallel or opposed spins."]}, "run_times": {"relaxation_and_ground_state": ["The learned potential PET-OMat, first guess at the structure, which DFT may not use (3 atoms): 10 s on 4 vCPUs (AMD EPYC).", "r²SCAN single point, 10 runs: from 7 s (3 atoms, 320 k-points, spin-polarised) to 25 s (6 atoms, 576 k-points, spin-polarised, light settings) on 4 vCPUs (AMD EPYC), summing to 2.0 min.", "r²SCAN relaxation (3 atoms, 1,176 k-points, 5 steps): 13 s on 4 vCPUs (AMD EPYC).", "r²SCAN relaxation (3 atoms, 6,776 k-points, 5 steps): 26 s on 16 vCPUs (Intel Xeon).", "r²SCAN single point with band energies (3 atoms, 1,352 k-points, bands at 666 k-points): 16 s on 4 vCPUs (AMD EPYC).", "Together these used 17 vCPU-minutes."]}}